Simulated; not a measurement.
{"formula": "Ge2SiO6", "space_group": "C2/c", "property": "large polarons", "method": {"name": "r²SCAN, by Fröhlich's model and Feynman's solution of it, from the band masses, the Born charges and the vibrations at Γ", "program": "dft", "known_error": "In our tests on six simple semiconductors and halides, the electrons' coupling lay within 20% of the value that follows from measurements in five (listed by Devreese, arXiv:cond-mat/0004497) and was half of it in CuCl (whose measured phonon we took from memory), and holes, edges of d or f bands and compounds of Pb, Bi or Po weren't tested."}, "notes": ["Masses are in electron masses, at the polar phonons' energy from each band edge, and α is the Fröhlich coupling. The model leaves out short-range forces, which can trap a carrier whatever its α.", "Here k is in the reciprocal vectors of the cell that is given.", "The remaining notes are on the crystal's structure and ground state.", "The crystal's structure is within 0.1 Å of space group Ibam.", "The gap in r²SCAN is typically 20 to 30% too narrow, by our tests."], "caution": "Some of these results are doubtful; see the notes after them.", "values": {"electron_frohlich_coupling": 1.88, "electron_polaron_binding_meV": 144, "electron_polaron_mass_m_e": 0.72, "hole_frohlich_coupling": 6.48, "hole_polaron_binding_meV": null, "hole_polaron_mass_m_e": null, "mean_longitudinal_polar_phonon_meV": 75}, "structure": {"cell": {"a": 10.689, "b": 11.198, "c": 5.162, "beta": 118.77}, "sites": [["Ge", "8f", 0.2495, 0.0839, 0.378], ["Si", "4e", 0, 0.2509, 0.25], ["O", "8f", 0.0983, 0.3329, 0.537], ["O", "8f", 0.0989, 0.169, 0.1604], ["O", "8f", 0.2485, 0.0496, 0.7076]], "relaxed_in": "r²SCAN", "starting_structure": "a calculated one from the Alexandria database"}, "ground_state": {"method": "r²SCAN", "program": "dft", "energy_above_hull_meV_per_atom": 76, "magnetic_order": "none"}, "notes_on_the_results": {"notes": ["ε∞ is 2.49 and ε₀ is 4.71, and 1/ε∞ − 1/ε₀, as a mean over directions, is 0.188. The longitudinal polar modes that screen most lie between 36 and 135 meV. One mean stands for them only roughly.", "Electrons, at Γ: the conductivity mass is 0.50, and α uses ⟨√m⟩² = 0.50. Summed over the polar modes, α is 1.88, and with a mean phonon of 75 meV the length √(ħ/2mω) is 10.1 Å. The polaron is bound by 144 meV, and its mass is 0.72.", "Holes, at the zone-boundary point k = (0, 1, 0): the conductivity mass is 4.4, and α uses ⟨√m⟩² = 6.1. Summed over the polar modes, α is 6.48, and with a mean phonon of 75 meV the length √(ħ/2mω) is 2.9 Å. The polaron is bound by 552 meV, and its mass is 330. With the band's anisotropy, the coupling is taken to add to the polaron's mass as α = 9.29 would in a round band. By direction and band, the masses run from about 1.8 to 17 or more, so one mass stands for them only roughly. The polaron's binding and mass count as no value, since so strongly coupled a carrier may well trap itself and hop, which a large polaron's model doesn't describe.", "The lowest vibration at Γ, at 19 cm⁻¹, is too near zero to tell whether the crystal would distort."]}, "run_times": {"this_property": ["r²SCAN DFPT Γ-point phonons, permittivity and Born charges with their ground state (18 atoms, 45 k-points, further k-points of its own for the field's response): 25 s on 16 vCPUs (AMD EPYC).", "r²SCAN single point with band energies, 2 runs (18 atoms, 45 k-points, bands at 105 k-points): 10 to 11 s each on 16 vCPUs (AMD EPYC).", "Together these used 12 vCPU-minutes."]}}